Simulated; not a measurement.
{"formula": "CaThN2", "space_group": "I4_1/amd", "property": "electric field gradients and quadrupole couplings", "method": {"name": "r²SCAN", "program": "dft", "known_error": "In our tests on 74 crystals, 83 quadrupole couplings of various elements lay typically 10% from the measured ones, and within 25% four times in five, though small ones can be far off."}, "notes": ["The gradients are for atoms at rest. Vzz is the tensor's principal value of largest size. A coupling is the size of eQVzz/h, for the isotope's tabulated quadrupole moment Q (Stone, IAEA, INDC(NDS)-0833, 2021).", "Spin–orbit coupling is left out, which can move the gradients at and beside Th. In our tests it moved some heavy elements' by next to nothing, and Bi's in Bi₂Se₃ by over half.", "We haven't compared a gradient at Th with measurement, so the known error doesn't cover it.", "The remaining notes are on the crystal's structure and ground state.", "The gap in r²SCAN is typically 20 to 30% too narrow, by our tests.", "With spin–orbit coupling a gap in r²SCAN is usually too narrow, so it needn't be nearer the real one than the gap without."], "values": {"sites": {"Ca": {"Vzz_1e21_V_per_m2": 4.2, "asymmetry": 0.0, "isotope": "43Ca", "quadrupole_coupling_size_MHz": 4.14, "highest_NQR_line_MHz": 0.888}, "Th": {"Vzz_1e21_V_per_m2": -13.3, "asymmetry": 0.0, "isotope": "229Th", "quadrupole_coupling_size_MHz": 1002, "highest_NQR_line_MHz": 301}, "N": {"Vzz_1e21_V_per_m2": -1.48, "asymmetry": 0.78, "Vzz_axis": "at right angles to c (towards a neighbouring Th)", "isotope": "14N", "quadrupole_coupling_size_MHz": 0.734, "highest_NQR_line_MHz": 0.694}}}, "structure": {"origin_choice": 2, "cell": {"a": 5.021, "c": 10.628}, "sites": [["Ca", "4a", 0, 0.75, 0.125], ["Th", "4b", 0, 0.25, 0.375], ["N", "8e", 0, 0.25, 0.1444]], "relaxed_in": "r²SCAN", "starting_structure": "a calculated one from the Open Quantum Materials Database"}, "ground_state": {"method": "r²SCAN", "program": "dft", "energy_above_hull_meV_per_atom": 0, "magnetic_order": "none"}, "notes_on_the_results": {"notes": ["By Löwdin's projections, N's p orbital along the axis of Vzz holds 1.40 electrons, and the two across it 1.40 each on average. These counts move charge from anions to cations, so they compare only between sites with like neighbours, and to about 0.03 electron. In our tests an imbalance of under 0.2 electron followed the gradient poorly."]}, "run_times": {"this_property": ["r²SCAN single point with electric field gradients (8 atoms, 288 k-points): 15 s on 4 vCPUs (Intel Xeon).", "r²SCAN single point (8 atoms, 288 k-points): 15 s on 4 vCPUs (Intel Xeon).", "Together these used 2.0 vCPU-minutes."]}}